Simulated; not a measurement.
{"formula": "Ca6CuAu3", "space_group": "P2_1/m", "property": "Mössbauer parameters", "of": {"nucleus": "197Au"}, "method": {"name": "r²SCAN", "program": "dft", "known_error": "Those of linear gold(I) were 11 to 38% too small, and those of square-planar gold(III) up to 1.9 mm/s off, most of all where the measured one is near zero."}, "notes": ["Spin–orbit coupling is left out, which can move the gradients at and beside Au. In our tests it moved some heavy elements' by next to nothing, and Bi's in Bi₂Se₃ by over half.", "Where the asymmetry is near 1, the signs and Vzz's axis say little.", "The line was fitted to shifts from −1.47 to +2.45 mm/s, so one outside that range may be further off."], "structure": {"cell": {"a": 10.879, "b": 4.275, "c": 13.161, "beta": 110.8}, "sites": [["Ca", "2e", 0.0244, 0.25, 0.3884], ["Ca", "2e", 0.0722, 0.25, 0.9073], ["Ca", "2e", 0.3994, 0.25, 0.5779], ["Ca", "2e", 0.6565, 0.25, 0.9], ["Ca", "2e", 0.6606, 0.25, 0.2041], ["Ca", "2e", 0.7472, 0.25, 0.6742], ["Cu", "2e", 0.4141, 0.25, 0.2806], ["Au", "2e", 0.1514, 0.25, 0.16], ["Au", "2e", 0.3976, 0.25, 0.9633], ["Au", "2e", 0.8021, 0.25, 0.465]], "relaxed_in": "r²SCAN", "starting_structure": "a calculated one from the Alexandria database"}, "values": {"sites": {"Au1": {"isomer_shift_mm_per_s": null, "quadrupole_splitting_mm_per_s": -1.49, "Vzz_1e21_V_per_m2": -13.4, "asymmetry": 0.52, "Vzz_axis": "at 26° to its shortest bond (to Cu)"}, "Au2": {"isomer_shift_mm_per_s": null, "quadrupole_splitting_mm_per_s": 2.33, "Vzz_1e21_V_per_m2": 19.1, "asymmetry": 0.99}, "Au3": {"isomer_shift_mm_per_s": null, "quadrupole_splitting_mm_per_s": -1.3, "Vzz_1e21_V_per_m2": -12.2, "asymmetry": 0.09, "Vzz_axis": "towards a neighbouring Ca"}}}, "ground_state": {"method": "r²SCAN", "program": "dft", "energy_above_hull_meV_per_atom": 85, "magnetic_order": "none"}, "notes_on_the_results": {"notes": ["The parameters are for atoms at rest. Velocities are for the γ ray of 77.3 keV. The splitting has the sign of eQVzz, for the ground level's tabulated quadrupole moment Q of +547 mb (Stone, IAEA, INDC(NDS)-0833, 2021). A site's number counts its element's sites in the structure's order.", "At Au1 the isomer shift comes out as +6.67 mm/s.", "At Au2 the isomer shift comes out as +6.79 mm/s.", "At Au2 the asymmetry is so near 1 that the quadrupole splitting and Vzz have no sign.", "At Au3 the isomer shift comes out as +8.02 mm/s.", "By Löwdin's projections in the DFT code, Au1's d orbitals hold 9.70 electrons, and dxy + dx²−y² − (dxz + dyz)/2 − dz² is 0.00, with z along the axis of Vzz; Au2's d orbitals hold 9.71 electrons, and dxy + dx²−y² − (dxz + dyz)/2 − dz² is −0.01, with z along the axis of Vzz; Au3's d orbitals hold 9.68 electrons, and dxy + dx²−y² − (dxz + dyz)/2 − dz² is +0.01, with z along the axis of Vzz. These counts move charge from anions to cations, so they compare only between sites with like neighbours, and to about 0.03 electron. A positive imbalance makes Vzz more positive, but uneven p orbitals, which aren't counted, often outweigh it.", "The isomer shift is against a source in Pt, from the density at the nucleus by a straight line that is fitted to the measured shifts of 12 sites. It misses those by nearly a fifth of their range, so the shift isn't given as a value."]}, "run_times": {"this_property": ["r²SCAN single point with electric field gradients (20 atoms, 360 k-points): 2.2 min on 16 vCPUs (Intel Xeon).", "r²SCAN single point with electric field gradients on a coarser k-mesh as a check (20 atoms, 160 k-points): 4.9 min on 4 vCPUs (Intel Xeon).", "r²SCAN single point (20 atoms, 160 k-points): 94 s on 16 vCPUs (Intel Xeon).", "Together these used 79 vCPU-minutes."]}}